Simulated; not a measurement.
{"formula": "Y", "space_group": "P6_3/mmc", "property": "relaxed structure and ground state", "method": {"name": "MS2", "program": "VASP 6.6.1", "in_general": "The crystal is relaxed with density functional theory in VASP, a plane-wave PAW code, using MS2, a meta-GGA functional, with spin. DFT starts from a learned potential's guess (PET-MAD or PET-OMat) where that lies near the starting structure, and from the starting structure too where the guess goes far. A few collinear magnetic orders are tried wherever a moment survives, and the relaxation keeps the starting symmetry unless such an order lowers it. All this is at 0 K, for perfectly ordered crystals, without zero-point energy, spin–orbit coupling, a Hubbard U or long-range dispersion forces. VASP gives the energies, forces and stresses, and our own optimiser moves the atoms and the cell, with the stress corrected for the finite cutoff. In our tests, runs on one structure settled in states up to 0.17 eV per atom apart, and volumes were up to 8% too small.", "caveats": ["In our tests on magnetic metals, MS2's runs in VASP on one structure settled in states up to 0.17 eV per atom apart."]}, "caution": "Some of these results are doubtful; see the notes after them.", "structure": {"cell": {"a": 3.639, "c": 5.808}, "sites": [["Y", "2c", "1/3", "2/3", 0.25]], "relaxed_in": "MS2", "starting_structure": "a measured one from the Crystallography Open Database", "before_relaxation": {"space_group": "P6_3/mmc", "cell": {"a": 3.651, "c": 5.747}, "sites": [["Y", "2c", "1/3", "2/3", 0.25]]}}, "values": {"volume_Å3_per_atom": 33.3, "density_g_per_cm3": 4.43, "formation_energy_eV_per_atom": 0.0, "band_gap_eV": 0.0, "magnetic_order": "ferromagnetic", "net_spin_moment_μB_per_formula_unit": 0.58, "largest_atomic_spin_moment_μB": 0.34}, "measured": ["Measured at an unlisted temperature: a = 3.647 Å and c = 5.731 Å (Spedding et al., Acta Crystallographica, 1956; COD 9010984). The relaxed volume is 0.9% larger.", "The calculation began from the structure of COD 1539818 (Journal of Nuclear Materials 2, 209, 1960)."], "notes_on_the_results": {"notes": ["Relaxed Y: space group P6_3/mmc, 2 atoms in the primitive cell, 33.30 Å³ per atom, 4.43 g/cm³", "Neighbours: Y has 12 Y (6 at 3.58 and 6 at 3.64 Å) [anticuboctahedron].", "Formation energy: 0.000 eV per atom, from hcp Y (space group P6_3/mmc, ferromagnetic in MS2, unlike the real metal).", "Magnetism: ferromagnetic, with a net moment of 0.58 μB per formula unit (μ₀M = 0.202 T). The moments within atomic spheres, whose radii are about 0.4 of each atom's shortest bond and so grow with it, are Y 0.34 μB. DFT often gives a metal weak moments that the real one lacks, so these may not be real.", "This is the lowest state found from seven collinear starts. On the structure relaxed from parallel spins, rougher runs with fewer k-points give the states these energies in meV per Y, by the share of Y–Y pairs that are opposed: parallel, 0; half at 3.58 Å (0.2 μB on Y), +7.4; no moments, +23. With each relaxed and with the full k-points, the best other state lies 6.8 meV per Y higher.", "Band gap (MS2): none, so it is a metal. The density of states at the Fermi level, averaged over about 0.1 eV, is 1.05 per eV per atom. Its spin polarisation is 14%, in favour of the minority spin."]}, "run_times": {"this_calculation": ["VASP, MS2 single point, 10 runs (light settings): from 39 s (2 atoms, 847 k-points) to 21 min (4 atoms, 484 k-points, spin-polarised) on 4 vCPUs (AMD EPYC), summing to 51 min.", "VASP, MS2 single point (4 atoms, 576 k-points, spin-polarised, light settings): 3.9 min on 16 vCPUs (Intel Xeon).", "The learned potential PET-OMat, finite-difference Hessian to precondition DFT's relaxation, 5 runs: from 7 s (4 atoms) to 10 s (2 atoms) on 4 vCPUs (AMD EPYC), summing to 44 s.", "VASP, MS2 relaxation, 6 runs (spin-polarised): from 3.2 min (2 atoms, 847 k-points, 4 steps) to 22 min (4 atoms, 1,125 k-points, 3 steps) on 16 vCPUs, summing to 61 min.", "VASP, MS2 single point with band energies (2 atoms, 2,250 k-points, bands at 155 k-points, spin-polarised): 7.6 min on 16 vCPUs (AMD EPYC).", "Together these used 23 vCPU-hours."]}}